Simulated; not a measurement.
{"formula": "ErPO4", "space_group": "I4_1/amd", "property": "point defect", "of": {"defect": "C on O's site"}, "method": {"name": "DD-RSH-CAM supercell at one k-point, with the atoms held where r²SCAN left them after a search in PBEsol, and corrected for its size", "program": "VASP 6.6.1, with our DFT code for the band gap and the permittivities, and pydefect 0.10.1 for the correction", "known_error": "Four deep acceptors' levels were 0.4 to 1.2 eV deeper than measured."}, "notes": ["Charges from +4 to −2 were calculated, in a supercell of 72 atoms whose images lie 9.7 Å apart. There, at one mean-value k-point, away from Γ, VASP relaxed 23 defect structures with PBEsol, and then, with r²SCAN, the best at each charge that the defect held. A relaxation stops, often at its first step in the second functional, once it is predicted to gain under 4 meV more in the first or 8 meV in the second, and that gain is counted. One that runs out of steps may have up to 50 meV left. The size correction (after Kumagai and Oba) uses a static permittivity of 8.0 to 9.2 by axis.", "VASP then ran DD-RSH-CAM on seven of the defect's structures and on the perfect cell, with the atoms held. Those are the states that were stable in r²SCAN or might become so, and the hybrid hasn't tested any other charge. The valence-band top is the perfect cell's highest level, moved by r²SCAN's step from its k-point to the true top, and the gap of 10.1 eV is DD-RSH-CAM's by our DFT code. The 4f electrons of Er are held in the core, so any band edge, level or trapping that they would bring is left out. DD-RSH-CAM's share of exact exchange falls from 100% at short range to 32% at long range, which is the inverse of the crystal's electronic permittivity, and is half way between at 0.3 Å.", "In our tests on nine oxides of Zn, Cd or main-group metals, DD-RSH-CAM's gap was always wider than the measured one, by 0.7 eV on average. So this gap may be too wide, and levels may lie nearer one edge or both than is given.", "The remaining notes are on the crystal's structure and ground state.", "Er is calculated as trivalent, with its 4f electrons held in the core, so their moment and levels are left out. Its PAW file is pslibrary's, regenerated with an added f projector that was set by agreement with VASP.", "The gap in r²SCAN is usually too narrow, but the 4f levels that are left out, above all Pr's and Tb's, can really lie inside a wide gap, and make the real one narrower still."], "caution": "Some of these results are doubtful; see the notes after them.", "structure": {"origin_choice": 2, "cell": {"a": 6.835, "c": 5.971}, "sites": [["Er", "4a", 0, 0.75, 0.125], ["P", "4b", 0, 0.25, 0.375], ["O", "16h", 0, 0.0741, 0.2138]], "relaxed_in": "r²SCAN", "starting_structure": "a measured one from the Crystallography Open Database"}, "values": {"host_band_gap_eV": 10.12, "stable_charges": [4, 2, 1, 0, -1, -2], "further_charges_may_be_stable": true, "transition_levels": [{"charges": "+4/+2", "above_valence_band_eV": 2.98, "below_conduction_band_eV": 7.13}, {"charges": "+2/+1", "above_valence_band_eV": 3.24, "below_conduction_band_eV": 6.88}, {"charges": "+1/0", "above_valence_band_eV": 3.74, "below_conduction_band_eV": 6.37}, {"charges": "0/-1", "above_valence_band_eV": 5.72, "below_conduction_band_eV": 4.39}, {"charges": "-1/-2", "above_valence_band_eV": 6.82, "below_conduction_band_eV": 3.3}]}, "ground_state": {"method": "r²SCAN", "program": "our DFT code", "energy_above_hull_meV_per_atom": 0, "magnetic_order_without_4f_moments": "none"}, "notes_on_the_results": {"notes": ["As the Fermi level rises through the gap, the defect's charge goes from +4 to +2, then +1, then 0, then −1, then −2. (+4/+2) lies 2.98 eV above the valence-band top and 7.13 eV below the conduction-band bottom. It takes more than one electron at once (negative U), and there the charge +3 lies 0.93 eV higher. (+2/+1) lies 3.24 eV above the valence-band top and 6.88 eV below the conduction-band bottom. (+1/0) lies 3.74 eV above the valence-band top and 6.37 eV below the conduction-band bottom. (0/−1) lies 5.72 eV above the valence-band top and 4.39 eV below the conduction-band bottom. (−1/−2) lies 6.82 eV above the valence-band top and 3.30 eV below the conduction-band bottom.", "Counting from the valence-band top, the study from r²SCAN's energies, in HSE06's gap of 8.1 eV, has (+4/+2) at 1.43 eV; (+2/+1) at 1.62 eV; (+1/0) at 2.37 eV; (0/−1) at 4.19 eV; (−1/−2) at 5.28 eV. That puts (+4/+2) 6.66 eV, (+2/+1) 6.47 eV, (+1/0) 5.72 eV, (0/−1) 3.89 eV and (−1/−2) 2.80 eV below HSE06's conduction-band bottom.", "At a charge of −2, it has 1 P at 1.59 Å and 2 Er at 2.13 to 2.22 Å, where O had 1 P at 1.54 Å and 2 Er at 2.28 to 2.35 Å. At a charge of −1, with one unpaired electron and 76% of the atoms' spin on one C, it has 1 P at 1.65 Å and 2 Er at 2.25 to 2.36 Å, where O had 1 P at 1.54 Å and 2 Er at 2.28 to 2.35 Å. At a charge of 0, with two unpaired electrons and 69% of the atoms' spin on one C, it has 1 P at 1.70 Å and 2 Er at 2.34 to 2.50 Å, where O had 1 P at 1.54 Å and 2 Er at 2.28 to 2.35 Å. At a charge of +1, with one unpaired electron and 77% of the atoms' spin on one C, it has 1 O at 1.50 Å, 1 P at 1.75 Å and 1 Er at 2.33 Å, where O had 1 P at 1.54 Å and 2 Er at 2.28 to 2.35 Å (of which 1 Er is now 2.94 Å away), and lies 0.7 Å off the site, and one O atom has moved 0.8 Å towards the defect's site. At a charge of +2, it has 2 O at 1.55 Å, 1 P at 1.84 Å and 1 Er at 2.32 Å, where O had 1 P at 1.54 Å and 2 Er at 2.28 to 2.35 Å (of which 1 Er is now 3.28 Å away), and lies 0.9 Å off the site, and 2 O atoms have moved 0.7 Å towards the defect's site.", "At a charge of 0, DD-RSH-CAM leaves a force of 1.3 eV/Å, net of any in the perfect cell, on an atom, so that state might gain up to some tenths of an eV by relaxing.", "No charge more positive than +4 was calculated, though it may reach one, so a level may be missing. Each charge's spin was chosen at a k-point that splits degenerate levels, and in PBEsol unless another came close there, so a higher one may be the true one. Only the nearest neighbours are listed, so longer bonds may be left out.", "The remaining notes are on the crystal's structure and ground state.", "Learned potentials relaxed some other structures of this formula and put them higher, and DFT didn't calculate them, so one may still be lower."]}, "run_times": {"this_property": ["Our DFT code, r²SCAN DFPT permittivity and Born charges with their ground state (12 atoms, 4×4×4 k-mesh): 77 s on 4 vCPUs (Intel Xeon).", "Our DFT code, RPA@r²SCAN dielectric matrix at one q-point with its ground state (12 atoms, 4 k-points, 1,252 empty bands, 150 eV screening cutoff): 31 s on 16 vCPUs (Intel Xeon).", "Our DFT code, DD-RSH-CAM single point (12 atoms, 32 k-points): 11 s on 16 vCPUs (AMD EPYC).", "Our DFT code, DD-RSH-CAM's screened stand-in single point with band energies (12 atoms, 32 k-points, bands at 1 k-point): 20 s on 16 vCPUs (AMD EPYC).", "Our DFT code, r²SCAN single point (12 atoms, 4×4×4 k-mesh): 5 s on 4 vCPUs (Intel Xeon 6975P-C).", "Our DFT code, HSE06 single point with band energies (12 atoms, 32 k-points, bands at 1 k-point): 18 s on 16 vCPUs (AMD EPYC).", "Our DFT code, r²SCAN single point with band energies (12 atoms, 5×5×5 k-mesh, bands at 4 k-points): 6 s on 4 vCPUs (AMD EPYC).", "Our DFT code, r²SCAN DFPT Γ-point phonons, permittivity and Born charges with their ground state (12 atoms, 4×4×4 k-mesh): 47 s on 16 vCPUs (AMD EPYC).", "pydefect, finite-size charge corrections, 30 runs: 2 to 3 s each on 4 vCPUs (AMD EPYC), summing to 62 s.", "Its runs, timed or not, include those on the perfect crystal, and the semilocal search for the defect's structures."]}}